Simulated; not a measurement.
{"formula": "TlMo3O8", "space_group": "C2/m", "property": "Bader charges", "method": {"name": "r²SCAN+U (U = 2.7 eV on Mo), with Bader's analysis of the density", "program": "our DFT code", "known_error": "In our tests on over 100 crystals, our DFT code's and VASP's mean charges of an element differed by 0.01 e in the median, and by about 0.3 e at most, in perchlorates, where our DFT code's match a calculation with all the electrons."}, "notes": ["Sites are numbered by element in the order of the structure's list, and are given only where an element's atoms differ by 0.05 e or more.", "A Bader charge is not an oxidation state: in a salt it's usually smaller, and in an alloy it also counts how the atoms share the space.", "Our own script averages the atoms' charges, and gives any maximum of the density on a bond between two like atoms of a non-metal or metalloid to those atoms.", "The values leave out spin–orbit coupling.", "The remaining notes are on the crystal's structure and ground state.", "The gap in r²SCAN+U may be too narrow, but a U on Mo or W can also open a gap in a crystal that is really a metal.", "r²SCAN+U can choose the wrong magnetic order, or give one to a crystal that really has none."], "caution": "The crystal's structure or ground state is in some doubt; see the notes after the results.", "structure": {"cell": {"a": 9.557, "b": 5.903, "c": 7.784, "beta": 91.81}, "sites": [["Tl", "2a", 0, 0, 0], ["Mo", "2c", 0, 0, 0.5], ["Mo", "4i", 0.3589, 0, 0.7223], ["O", "4i", 0.2073, 0, 0.5865], ["O", "4i", 0.3151, 0, 0.9353], ["O", "8j", 0.0403, 0.2497, 0.3167]], "relaxed_in": "r²SCAN+U (U = 2.7 eV on Mo)", "starting_structure": "a guess, made by putting other elements into another crystal's structure, and relaxing or resizing it with learned potentials"}, "values": {"mean_charges_e": {"Tl": 0.88, "Mo": 2.55, "O": -1.07}, "charges_of_unlike_sites_e": {"Mo1": 2.16, "Mo2": 2.75, "O1": -1.08, "O2": -0.96, "O3": -1.12}, "mean_basin_volumes_Å3": {"Tl": 30.4, "Mo": 11.8, "O": 17.9}}, "ground_state": {"method": "r²SCAN+U", "program": "our DFT code", "energy_above_hull_meV_per_atom": 12, "magnetic_order": "antiferromagnetic"}, "notes_on_the_results": {"notes": ["The basins leave out 5% of the cell, where the density is under 0.001 electrons per bohr³.", "The remaining notes are on the crystal's structure and ground state.", "In its magnetic order, a distortion shifts atoms by up to 0.01 Å, which is averaged out in the structure that is given."]}, "run_times": {"this_property": ["Our DFT code, r²SCAN+U single point with Bader charges (24 atoms, 96 k-points, spin-polarised): 35 s on 16 vCPUs (AMD EPYC)."]}}